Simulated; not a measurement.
{"step": "AlH3(N(CH3)3)* → AlH3* + N(CH3)3*", "face": "D0₂₃-ZrAl₃(110)", "about": "Part of a network of reactions for the thermal atomic layer deposition of ZrAl3 on itself. The slab was cut from the crystal at rev-vdW-DF2's lattice (a = 4.007, c = 17.296 Å), and is 8.6 Å thick, with its lowest 57% of atoms held and Al outermost. In rev-vdW-DF2 it had the lowest surface energy of 26 endings of 5 low-index faces that aren't polar, each in its smallest cell, at chemical potentials midway between those of the film's equilibria with its two neighbouring solids. In rev-vdW-DF2's tests of this slab with Cl, CO and an adatom, a finer k-mesh than the energies' moved an energy of adsorption by up to 0.03 eV (1.9%), a wider cell (where the site was the same) by 0.01 eV (0.7%), and more held layers by 0.05 eV (3.6%), where the percentages are of those energies' mean size. The film is taken to be this form of the crystal, though it may grow in another, or be amorphous.", "method": "Plane-wave PAW DFT in our DFT code. rev-vdW-DF2 made the structures and vibrations, from starts that learned potentials proposed, and r²SCAN+rVV10, optB88-vdW and RPBE are single points on those structures. optB88-vdW is close kin to rev-vdW-DF2, so their agreement shows little, and RPBE has no dispersion, so it binds large fragments too weakly. A star marks what is adsorbed. Each fragment is alone in its cell on a clean face, where a film that grows is crowded and rough. Energies are electronic, with no zero-point energy unless they say so. The slab is Al66Zr18, with its lowest 48 atoms held, in a cell of 1.47 nm² by 27.5 Å, with a dipole correction. Its k-mesh is 2×2 shifted for structures and 3×3 shifted for energies, which are extrapolated from a Gaussian smearing of 0.2 eV. Each energy had a search for lower electronic states. rev-vdW-DF2's also tested for a magnet, and the other methods have spin only where it found one. Wavenumbers are with the slab held still, so by the reduced mass the stretch of a bond to one of its atoms is too low, by up to about half where that atom is much the lighter. Reactants and products are each at their lowest found, and apart, from runs that aren't among those timed here. For a metal complex that any cycle doses, a whole silane, H2, O2, O3 and N2O, that is only among the forms in which it lands from the gas. Free molecules and solids were relaxed in rev-vdW-DF2 too, in cells and meshes of their own, and each method has one cutoff for them and the slab. Atoms count as bonded within 1.22 times the sum of their covalent radii plus 0.1 Å, and hollows of different stacking aren't told apart.", "search": "The learned potential PET-MAD began 18 scans and 40 guesses with the bonds half made, and refined the lowest, which it also tried at 24 other places. Another learned potential climbed from 32 copies of the lowest tops. DFT tried 3 of the lowest paths, and a lower one may exist. Moves between sites and conformers are taken to be faster than the step. One calculator jumped between all these structures, which is the likely cause of any warning on its trajectory's energy.", "known_errors": ["Against 15 barriers of small molecules on Ru, Rh, Ir and NiAl, derived from measurements (three are those of functionals that match molecular beams, one of them RPBE), the mean absolute error was 0.41 eV (46% of the mean size) in rev-vdW-DF2, 0.50 (55%) in r²SCAN+rVV10, 0.35 (39%) in optB88-vdW and 0.16 (18%) in RPBE. On average rev-vdW-DF2 put the 7 from the gas 0.56 eV (77%) too low, the 5 splittings on the surface 0.29 eV (31%) too low and the 3 recombinations 0.28 eV (22%) too high. In rev-vdW-DF2, 29 differences between them of over 0.2 eV (0.87 on average) were 58% off, and 86% had the right sign. So rev-vdW-DF2 missed our pass mark (0.2 eV and 25%, with differences under 50% off and 85% right in sign). RPBE met it. Trends between faces are barely tested. No measured case had a halogen, a precursor or a large ligand, or was on Mo or a silicide.", "In all 26 whole reactions that were checked against tabulated enthalpies (of metal halides, carbonyls and RuO₄), all four methods put the way from the gaseous precursor to the film too far uphill, by a mean 1.6 to 1.9 eV a molecule (47% to 57% of the mean size). Their spread doesn't show this error, and how it's shared among the steps is unknown.", "A random 162 steps were searched again on PET-MAD alone, about three times as hard and from another seed. In rev-vdW-DF2 its top was over 0.1 eV lower (about 14% of a typical barrier) in 24, and that much higher in 11. Only 10 of the lower ones were converged saddles that lead to the products, and those were at most 0.5 eV lower.", "As a test of the program alone, VASP made r²SCAN+rVV10 single points on the same structures for 1099 steps of smaller fragments without spin. Its barriers differed from our DFT code's by a mean 0.004 eV (0.6% of their mean size), and by at most 0.03."], "outcome": "The top is a saddle that was converged on DFT's forces, with a negative curvature along its mode. DFT relaxations from its two sides gave the structures before and after it. Those could stop at 0.05 eV/Å, so either may be a shelf and no true minimum.", "top_above_the_reactants_eV": {"rev-vdW-DF2": 0.71, "r²SCAN+rVV10": 0.83, "optB88-vdW": 0.71, "RPBE": 0.58, "range": "0.25 eV, 35% of their mean size (0.12 eV without RPBE)"}, "top_above_the_free_molecule_eV": {"rev-vdW-DF2": -1.02, "r²SCAN+rVV10": -1.09, "optB88-vdW": -0.95, "RPBE": -0.32, "range": "0.77 eV, 91% of their mean size (0.14 eV without RPBE)", "signs": "agree"}, "reaction_energy_eV": {"rev-vdW-DF2": -0.21, "r²SCAN+rVV10": -0.21, "optB88-vdW": -0.23, "RPBE": -0.22, "range": "0.02 eV, 9% of their mean size (0.02 eV without RPBE)", "signs": "agree"}, "rates": {"about": "By transition-state theory, at kT/h over the highest in free energy of the top and the two sides, with no tunnelling, diffusion or count of equivalent paths. Where two fragments meet, a constant is per site, and is to be multiplied by both coverages. The adsorbate's atoms vibrate harmonically on a rigid slab, with imaginary modes and those under 50 cm⁻¹ raised to that, which understates the entropy of what is loosely bound.", "°C": [200, 300, 400], "forward": {"rev-vdW-DF2_zero_point_change_to_the_top_eV": -0.07, "rev-vdW-DF2_prefactor_over_the_top_at_300_°C_per_s": "6.0e+12", "log10_rate_constant_per_s": {"rev-vdW-DF2": [6.0, 7.2, 8.1], "r²SCAN+rVV10": [4.6, 6.1, 7.1], "optB88-vdW": [6.0, 7.2, 8.1], "RPBE": [7.3, 8.3, 9.0], "range": [2.7, 2.2, 1.9], "range_without_RPBE": [1.4, 1.1, 1.0]}}, "backward": {"rev-vdW-DF2_zero_point_change_to_the_top_eV": -0.07, "rev-vdW-DF2_prefactor_over_the_top_at_300_°C_per_s": "3.5e+12", "log10_rate_constant_per_s": {"rev-vdW-DF2": [3.5, 5.1, 6.2], "r²SCAN+rVV10": [2.2, 4.0, 5.3], "optB88-vdW": [3.4, 5.0, 6.1], "RPBE": [4.7, 6.1, 7.1], "range": [2.5, 2.1, 1.8], "range_without_RPBE": [1.3, 1.1, 0.9]}}, "from_the_gas": {"about": "Of an ideal gas that is trapped at every collision, and then either leaves or takes this step, on 15 sites a nm².", "collisions_per_site_and_s_at_10_Pa": [8600.0, 7800.0, 7200.0], "log10_chance_per_collision": {"rev-vdW-DF2": [0.0, 0.0, 0.0], "r²SCAN+rVV10": [0.0, 0.0, 0.0], "optB88-vdW": [0.0, 0.0, 0.0], "RPBE": [-1.1, -1.7, -2.1], "range": [1.1, 1.7, 2.1], "range_without_RPBE": [0.0, 0.0, 0.0]}}}, "in_rev-vdW-DF2": {"apart": {"AlH3(N(CH3)3)*": "Al to 4 Al and 1 Zr; H to 1 Al (×3)", "AlH3*": "Al to 2 Al and 1 Zr; H to 1 Al (×2)", "N(CH3)3*": "N to 1 Al"}, "along_the_path": {"before": {"eV_against_the_top_on_the_structures_mesh": -0.7, "parting_Al1–N6_Å": 2.11, "bonded": "Al to 4 Al and 1 Zr; H to 1 Al (×3)"}, "top": {"eV_against_the_top_on_the_structures_mesh": 0.0, "parting_Al1–N6_Å": 3.17, "bonded": "Al to 4 Al and 1 Zr; H to 1 Al (×3)"}, "after": {"eV_against_the_top_on_the_structures_mesh": -0.67, "parting_Al1–N6_Å": 3.81, "bonded": "Al to 2 Al and 1 Zr; N to 1 Al; H to 1 Al (×2)"}}, "at_the_top": {"bonds_to_the_slab_Å": {"Al1–Al(s)": [2.67, 2.77, 2.78, 3.04], "Al1–Zr(s)": [2.76], "H15–Al(s)": [1.84], "H16–Al(s)": [1.82], "H17–Al(s)": [1.97]}, "own_bonds_Å": {"C2–N6": 1.47, "N6–C7": 1.47, "N6–C11": 1.47, "Al1–H15": 1.81, "Al1–H16": 1.75, "Al1–H17": 1.74}, "bader_charge_e": -1.21, "bader_charges_e": {"Al1": 1.27, "C2": 0.31, "N6": -0.98, "C7": 0.31, "C11": 0.31}, "work_function_eV": {"clean": 4.21, "with_it": 3.76}, "d_band_centre_of_the_bonded_atoms_when_clean_eV": 1.24, "largest_move_of_a_slab_atom_Å": 0.2, "wavenumbers_cm-1": "50i 38 69 80 121 146 186 234 249 264 295 315 409 415 419 511 550 610 676 798 809 1004 1008 1028 1063 1079 1081 1164 1175 1236 1243 1264 1299 1384 1386 1421 1421 1424 1427 1445 1448 1456 2847 2850 2860 2945 2963 2968 3010 3013 3026", "structure_Å": "Al1 0.00 0.00 1.13; C2 0.43 -1.54 4.06; H3 1.48 -1.25 3.92; H4 -0.21 -0.65 3.97; H5 0.30 -1.95 5.08; N6 0.04 -2.53 3.04; C7 0.89 -3.72 3.19; H8 0.80 -4.16 4.20; H9 0.60 -4.48 2.45; H10 1.94 -3.45 3.01; C11 -1.37 -2.89 3.21; H12 -1.56 -3.34 4.21; H13 -1.66 -3.62 2.44; H14 -1.99 -1.99 3.09; H15 1.69 -0.24 1.75; H16 -0.10 1.71 1.50; H17 -1.66 -0.15 1.62; Zr(s) 0.10 -0.36 -1.60; Al(s) 2.49 -0.74 0.17; Al(s) 0.53 -2.76 -0.01; Al(s) -2.46 0.13 -0.15; Al(s) -0.43 2.27 -0.20"}}, "run_times": ["a search for a fragment's poses with the learned potential PET-MAD (101 atoms): 1,052 s on 16 vCPUs (Intel Xeon).", "a search for a step's saddles with the learned potential PET-MAD (101 atoms): 2,443 s on 16 vCPUs (Intel Xeon).", "rev-vdW-DF2 search for a saddle and its ends in our DFT code, with the learned potential PET-MAD choosing the steps, 2 runs (101 atoms): 652 to 984 s each on 16 vCPUs (AMD EPYC, Intel Xeon).", "rev-vdW-DF2 relaxation of a slab in our DFT code (84 atoms): 34 s on 16 vCPUs (Intel Xeon).", "rev-vdW-DF2 single point on a slab in our DFT code, with a search for lower electronic states, 3 runs (84 to 101 atoms): 20 to 343 s each on 16 vCPUs (AMD EPYC).", "r²SCAN+rVV10 single point on a slab in our DFT code, with a search for lower electronic states, 2 runs (84 to 101 atoms): 112 to 202 s each on 16 vCPUs (AMD EPYC, Intel Xeon).", "optB88-vdW single point on a slab in our DFT code, with a search for lower electronic states, 2 runs (84 to 101 atoms): 71 to 103 s each on 16 vCPUs (AMD EPYC, Intel Xeon).", "RPBE single point on a slab in our DFT code, with a search for lower electronic states, 2 runs (84 to 101 atoms): 30 to 50 s each on 16 vCPUs (AMD EPYC, Intel Xeon).", "searches for saddles and their ends with a learned potential, and not DFT (101 atoms): 37 s on one shared H100.", "rev-vdW-DF2 force constants of an adsorbate by finite differences in our DFT code, 3 runs (101 atoms): 427 to 1,453 s each on 16 vCPUs (AMD EPYC, Intel Xeon)."]}